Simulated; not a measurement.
{"formula": "Sb2Se2S", "space_group": "R3m", "property": "refractive index and optical absorption", "method": {"name": "r²SCAN+rVV10 by independent particles, moved to HSE06's gap, without excitons, local fields, phonons or spin–orbit coupling", "program": "dft", "known_error": "In our tests on 54 crystals with direct gaps over 1.2 eV, it missed the refractive index measured below the gap by 3% on average, while Abbe numbers were about a quarter too high, and absorption near the edge was often only half the measured."}, "notes": ["Local fields would lower the index and the absorption most for light polarised perpendicular to its layers. In our tests on four layered semiconductors, that index less the one within the layers was 0.2 to 0.6 too high, so a large birefringence may be half the real one, and a small one many times too small or of the wrong sign. If p, d or f levels of Sb form a band edge, spin–orbit coupling mixes them, which can brighten a weak or forbidden transition, though not one that parity forbids, and can shrink the spread between polarisations.", "The remaining notes are on the crystal's structure and ground state.", "Without spin–orbit coupling, a narrow gap in r²SCAN+rVV10 of a compound of Sb, Te, Hg or Tl can be too wide as well as too narrow.", "With spin–orbit coupling a gap in r²SCAN+rVV10 is usually too narrow, so it needn't be nearer the real one than the gap without."], "caution": "Some of these results are doubtful; see the notes after them.", "structure": {"cell": {"a": 3.983, "c": 28.615}, "sites": [["Sb", "3a", 0, 0, 0], ["Sb", "3a", 0, 0, 0.2004], ["Se", "3a", 0, 0, 0.388], ["Se", "3a", 0, 0, 0.5997], ["S", "3a", 0, 0, 0.8189]], "relaxed_in": "r²SCAN+rVV10", "starting_structure": "a calculated one from the Alexandria database"}, "values": {"refractive_index_at_long_wavelengths": 4.62, "electronic_permittivity": 21.4, "refractive_index_at_589_nm": 5.72, "refractive_index_at_589_nm_by_polarisation": {"across c": 6.1, "along c": 4.97}, "birefringence_at_long_wavelengths": 0.34, "birefringence_at_589_nm": 1.129, "abbe_number": null, "onset_of_direct_absorption_at_1_per_μm_eV": 0.92, "onset_above_band_gap_eV": 0.23, "onset_of_direct_absorption_at_10_per_μm_eV": 1.39, "direct_absorption_at_589_nm_per_μm": 50, "efficiency_of_an_ideal_solar_cell_0.5_μm_thick_by_direct_absorption_percent": 20.1}, "ground_state": {"method": "r²SCAN+rVV10", "program": "dft", "energy_above_hull_meV_per_atom": 47, "magnetic_order": "none"}, "notes_on_the_results": {"notes": ["Every transition is moved up by 0.17 eV, which makes the least direct gap 0.69 eV, as in HSE06. That is also its band gap.", "The transition across r²SCAN+rVV10's least direct gap, at Γ, is weak: its Kane energy 2|p|²/m is 0.38 eV, as a mean over polarisations (0.00 across c and 1.1 along c). The first transition at that point whose mean Kane energy is 1 eV or more lies 0.79 eV higher.", "Some polarisation reaches 1 per μm at 0.84 eV, and at 0.94 eV all of them do, a spread of 0.10 eV. By axis, it is first reached at 0.94 eV across c and 0.84 eV along c.", "Up to 8 eV, the mean ε₂, smoothed, has peaks of 38 at 2.9 eV and 3.6 at 6.8 eV.", "Light of 589 nm lies above the direct gap, so the index there is the real part of a complex one, which we haven't tested and which can change fast with the wavelength. The mean index doesn't rise from 656 nm to 486, where it is 5.79 and 5.35, so it has no Abbe number.", "Sunlight (AM1.5G) offers 60.9 mA/cm² above the band gap of 0.69 eV, of which a film 500 nm thick on a mirror, with no reflection at its front, absorbs 52.9. With only the radiative loss of a perfect absorber with that gap, a film's efficiency would be 20.1%.", "Spin–orbit coupling, which is left out, narrows the least direct gap by 0.14 eV, and may move the onsets by as much.", "The onsets share the error of HSE06's gap. In our tests on 27 semiconductors to which it gave under 1 eV, HSE06 missed the measured gap by 0.2 eV on average.", "The remaining notes are on the crystal's structure and ground state.", "Another structure of this formula, one from OQMD in space group R-3m, lies 23 meV per atom below the crystal."]}, "run_times": {"this_property": ["HSE06 single point with band energies (5 atoms, 121 k-points, bands at 5 k-points): 20 s on 16 vCPUs (AMD EPYC).", "r²SCAN+rVV10 single point with independent-particle optics, 2 runs (5 atoms, 338 k-points): 21 s (1 k-point for the optics, 9 empty bands) and 12 min (25 empty bands) on 4 vCPUs (AMD EPYC).", "Together these used 53 vCPU-minutes."]}}